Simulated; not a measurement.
{"formula": "NH4CH2NS2", "space_group": "Cc", "property": "orbital make-up of the electronic states", "method": {"name": "r²SCAN+rVV10, with Löwdin's projections of the states", "program": "our DFT code", "known_error": "In our tests on 61 crystals, our DFT code and VASP agreed within 0.05 eV on a centre and 1 point on a share nine times in ten, but another choice of orbitals often changes a share by 10 to 60% of itself, and typically moves a centre by 0.1 eV, or by 0.3 for an early metal's d and 0.7 for a metal's p."}, "notes": ["Our DFT code projects the states on free atoms' orbitals, made orthogonal by Löwdin's method, and our own script averages over energy, so counts and shares are approximate.", "A shell's centre is the mean energy of the middle 80% of its filled states, over all its element's atoms, and its marks are the means around their 10% and 90% points. Its count includes its share of the bonds, so a formally empty shell has one too.", "What a shell has below the lowest energy that is counted, as in the 2s bands of N, O and F, is left out, so its count can be short.", "Energies are from the valence-band top, and states are counted down to −12 eV. A shell may have gaps between its marks, so its centre is a mean and needn't be a level. Weight in a distant band can pull a mark far out, and the centre too.", "The shares of the highest filled and the lowest empty state are means over any states that are degenerate with them. Those within 0.3 eV can differ, since a flatter band nearby can outweigh that state.", "The rest of the states lies in shells that aren't named, such as most elements' outer s, or in no orbital, as between the atoms.", "The remaining notes are on the crystal's structure and ground state.", "In a crystal of molecules, the gap in r²SCAN+rVV10 was typically 35 to 45% narrower than by G₀W₀ in our tests."], "values": {"filled_shells": {"C 2p": {"electrons_per_atom": 2.0, "centre_eV": -5.29, "lower_mark_eV": -9.2, "upper_mark_eV": -3.6}, "H 1s": {"electrons_per_atom": 0.5, "centre_eV": -8.57, "lower_mark_eV": -9.5, "upper_mark_eV": -5.8}, "N 2p": {"electrons_per_atom": 4.0, "centre_eV": -7.72, "lower_mark_eV": -9.5, "upper_mark_eV": -2.4}, "S 3p": {"electrons_per_atom": 4.5, "centre_eV": -1.64, "lower_mark_eV": -5.3, "upper_mark_eV": -0.2}}, "shares_within_0.3_eV_of_the_valence_band_top_percent": {"S 3p": 95, "N 2p": 2, "H 1s": 1, "the rest": 2}, "shares_within_0.3_eV_of_the_conduction_band_bottom_percent": {"C 2p": 43, "S 3p": 23, "N 2p": 16, "H 1s": 5, "the rest": 12}, "shares_of_the_highest_filled_state_percent": {"S 3p": 95, "N 2p": 3, "H 1s": 1, "the rest": 1}, "shares_of_the_lowest_empty_state_percent": {"C 2p": 42, "S 3p": 21, "N 2p": 16, "H 1s": 7, "the rest": 13}}, "structure": {"cell": {"a": 14.846, "b": 9.287, "c": 9.267, "beta": 130.15}, "sites": [["C", "4a", 0, 0.1968, 0], ["C", "4a", 0.085, 0.2559, 0.5474], ["H", "4a", 0.0195, 0.0547, 0.4414], ["H", "4a", 0.0766, 0.1746, 0.2774], ["H", "4a", 0.1713, 0.1577, 0.227], ["H", "4a", 0.1966, 0.4925, 0.0414], ["H", "4a", 0.1976, 0.4264, 0.8738], ["H", "4a", 0.2846, 0.0939, 0.951], ["H", "4a", 0.2933, 0.4444, 0.5151], ["H", "4a", 0.2908, -0.0123, 0.6211], ["H", "4a", 0.3127, 0.3912, 0.1056], ["H", "4a", 0.3792, 0.0405, 0.5791], ["H", "4a", 0.402, 0.1224, 0.1793], ["H", "4a", 0.4133, 0.3105, 0.8588], ["N", "4a", -0.0006, 0.1592, 0.4414], ["N", "4a", 0.0892, 0.1721, 0.1824], ["N", "4a", 0.2504, 0.4655, 0.0103], ["N", "4a", 0.339, 0.0474, 0.0837], ["S", "4a", 0.0263, 0.1884, 0.8455], ["S", "4a", 0.0496, 0.4323, 0.5385], ["S", "4a", 0.2283, 0.196, 0.6839], ["S", "4a", 0.3633, 0.27, 0.4301]], "relaxed_in": "r²SCAN+rVV10", "starting_structure": "a calculated one from the Materials Project"}, "ground_state": {"method": "r²SCAN+rVV10", "program": "our DFT code", "energy_above_hull_meV_per_atom": 35, "magnetic_order": "none"}, "notes_on_the_results": {"notes": ["The remaining notes are on the crystal's structure and ground state.", "Another structure of this formula, one from the Materials Project in space group Pca2_1, lies 8 meV per atom below the crystal."]}, "run_times": {"this_property": ["Our DFT code, r²SCAN+rVV10 single point with density of states (44 atoms, 4×4×4 k-mesh, 9×9×9 k-mesh for the density of states): 2.0 min on 16 vCPUs (AMD EPYC)."]}}